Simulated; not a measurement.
{"formula": "Fe2O(CO3)2", "space_group": "C2/c", "property": "electric field gradients and quadrupole couplings", "method": {"name": "r²SCAN+U+rVV10 (U = 2.5 eV on Fe)", "program": "dft", "known_error": "In our tests on 74 crystals, none a known magnet or with a U, 83 quadrupole couplings lay typically 10% from the measured ones, but small ones can be far off, and in four salts with nearly degenerate d orbitals Fe's Mössbauer splittings were mostly 1.6 to 3 times too large."}, "notes": ["The gradients are for atoms at rest. Vzz is the tensor's principal value of largest size. A coupling is the size of eQVzz/h, for the isotope's tabulated quadrupole moment Q (Stone, IAEA, INDC(NDS)-0833, 2021). A site's number counts its element's sites in the structure's order.", "The gradients are those of the magnetic state, whose order, uneven filling of the orbitals or slight distortion can give a site a gradient or an asymmetry that the structure's symmetry forbids. Where it makes a site's atoms differ, the largest is given. An NQR line leaves out the hyperfine field of that order, which would split it.", "The remaining notes are on the crystal's structure and ground state.", "In our tests on oxides, the gap in r²SCAN with a U missed measured ones by 0.5 eV on average, and was about as often too wide as too narrow.", "r²SCAN+U+rVV10 can choose the wrong magnetic order, or give one to a crystal that really has none."], "caution": "Some of these results are doubtful; see the notes after them.", "structure": {"cell": {"a": 4.855, "b": 8.63, "c": 12.903, "beta": 92.27}, "sites": [["Fe", "8f", 0.05, 0.0862, 0.3822], ["C", "8f", 0.0665, 0.2386, 0.9052], ["O", "4e", 0, 0.0318, 0.25], ["O", "8f", 0.0592, 0.3649, 0.6122], ["O", "8f", 0.0603, 0.1174, 0.5592], ["O", "8f", 0.1758, 0.2731, 0.1093]], "relaxed_in": "r²SCAN+U+rVV10 (U = 2.5 eV on Fe)", "starting_structure": "a calculated one from the Alexandria database"}, "values": {"sites": {"Fe": {"Vzz_1e21_V_per_m2": -7.7, "asymmetry": 0.2}, "C": {"Vzz_1e21_V_per_m2": 2.8, "asymmetry": 0.21}, "O1": {"Vzz_1e21_V_per_m2": 3.76, "asymmetry": 0.23, "Vzz_axis": "at 15° to its shortest bond (to Fe)", "isotope": "17O", "quadrupole_coupling_size_MHz": 2.33, "highest_NQR_line_MHz": 0.692}, "O2": {"Vzz_1e21_V_per_m2": 11.8, "asymmetry": 0.71, "Vzz_axis": "towards a neighbouring C", "isotope": "17O", "quadrupole_coupling_size_MHz": 7.33, "highest_NQR_line_MHz": 2.04}, "O3": {"Vzz_1e21_V_per_m2": 12.4, "asymmetry": 0.86, "Vzz_axis": "towards a neighbouring C", "isotope": "17O", "quadrupole_coupling_size_MHz": 7.66, "highest_NQR_line_MHz": 2.07}, "O4": {"Vzz_1e21_V_per_m2": 11.6, "asymmetry": 0.66, "Vzz_axis": "towards a neighbouring C", "isotope": "17O", "quadrupole_coupling_size_MHz": 7.21, "highest_NQR_line_MHz": 2.02}}}, "ground_state": {"method": "r²SCAN+U+rVV10", "program": "dft", "energy_above_hull_meV_per_atom": 85, "magnetic_order": "antiferromagnetic"}, "notes_on_the_results": {"notes": ["By Löwdin's projections, O2's p orbital along the axis of Vzz holds 1.46 electrons, and the two across it 1.72 each on average; O3's p orbital along the axis of Vzz holds 1.45 electrons, and the two across it 1.75 each on average; O4's p orbital along the axis of Vzz holds 1.45 electrons, and the two across it 1.72 each on average. These counts move charge from anions to cations, so they compare only between sites with like neighbours, and to about 0.03 electron. In our tests such counts followed large changes of a gradient, but not always those of about 10%.", "Where the asymmetry is near 1, Vzz's sign and axis say little.", "The remaining notes are on the crystal's structure and ground state.", "The crystal's relaxation began in space group P-1 with 22 atoms in the primitive cell, and ended within 0.03 Å of the higher symmetry of space group C2/c.", "The crystal's strongest bonds, judged by their lengths, formed layers before its relaxation, and now form a three-dimensional network.", "A non-collinear magnetic order, of which none was calculated, is likely to be lower."]}, "run_times": {"this_property": ["r²SCAN+U+rVV10 single point with electric field gradients (22 atoms, 192 k-points, spin-polarised): 2.7 min on 16 vCPUs (Intel Xeon).", "r²SCAN+U+rVV10 single point (22 atoms, 192 k-points, spin-polarised): 60 s on 16 vCPUs (AMD EPYC).", "Together these used 59 vCPU-minutes."]}}